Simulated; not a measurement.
{"material": "amorphous Hf₀.₆Sr₀.₄O₁.₆ on 4H-SiC", "family": "amorphous insulators on GaN and silicon carbide", "design": {"channel": "4H-SiC", "host": "Hf", "guest": "Sr", "share": 0.4, "nitrogen": 0}, "what": "one periodic stack of amorphous Hf₀.₆Sr₀.₄O₁.₆ and 4H-SiC(0001), with two interfaces", "formula": "Hf21Sr14C120H24O68Si120", "method": "Quenched from the melt with the learned potential PET-MAD, and partly relaxed in r²SCAN with the channel's inner planes held. The barriers use this stack's line-up, HSE06 edges for the channel, and dielectric-dependent PBE0 edges for the vibrating glass. The channel is two mirrored halves, whose backs are capped with hydrogen and face each other across a gap.", "check_against_measurements": {"summary": "Barriers for holes were compared with 18 photoemission values from three groups, mostly of simple oxides on GaN. A change of insulator within one group's values was 0.63 eV off, against 1.03 eV for predicting no change, but among the metal oxides alone it was hardly better than predicting no change. Barriers for electrons failed the same check (1.6 eV off, no better than no change), and oxynitrides, the interface's own dipole and the other properties are unchecked.", "properties": {"barrier for holes": {"bar": "missed, with an error in a change of 0.63 eV, where 0.5 was allowed and predicting no change gives 1.03", "least_change_taken_as_resolved": "0.65 eV"}}, "failed": {"barrier for electrons": "an error in a change of 1.63 eV, against a bar of 0.50 and 1.60 for predicting no change"}}, "known_limit": "Against 12 measured cases on GaN and SiC, ten of this method's conduction edges were within about 0.8 eV, as often high as low. MgO's was about 3 eV too low, and that of an oxide of Al and Ti 1.5 eV too high. So a change in the barrier for electrons between insulators was no better than predicting none.", "caveats": ["By our own rule, a cell is partly crystallised if its cations' strongest Bragg peak is over half a perfect crystal's. Glassy ones have 0.15 to 0.4 of it, and some lie between.", "The hybrid's gaps of these glasses can miss those of real films by about 2 eV either way. Silica's is 9.9 eV against a measured 8.9 (Afanas'ev and Stesmans, 2000), and MgO's barriers on GaN are 2.3 eV for holes and 0.1 for electrons, against a measured 1.2 and 2.8 (Supardan and colleagues, 2019)."], "against_photoemission": "This very pair wasn't compared. In the check's HfO₂ on 4H-SiC, the insulator's conduction edge over the channel's valence edge is 0.23 eV above one group's measured value, and the barrier for holes is 0.57 eV above one group's measured value. This design may miss by another amount.", "quench_ps": 13.8, "partly_crystallised": false, "strongest_bragg_peak_of_the_cations": 0.291, "barriers_ev": {"electrons": 0.186, "holes": 2.597}, "r2scan_gap_at_one_k_point_ev": 1.608, "largest_force_left_ev_angstrom": 0.047, "structure_from_learned_potential": {"lattice_angstrom": [[9.228, 5.328, 0.0], [-9.228, 5.328, 0.0], [0.0, 0.0, 46.064]], "sites_fractional": [["Si", 0.9983, 0.4997, 0.5981], ["Si", 0.168, 0.8403, 0.5942], ["Si", 0.9992, 0.0022, 0.5932], ["Si", 0.1681, 0.3377, 0.5957], ["Si", 0.3366, 0.6679, 0.5984], ["Si", 0.3355, 0.1705, 0.5933], ["Si", 0.508, 0.503, 0.5954], ["Si", 0.6677, 0.8339, 0.5939], ["Si", 0.4995, 0.0036, 0.5954], ["Si", 0.6659, 0.3333, 0.5947], ["Si", 0.8355, 0.6694, 0.5937], ["Si", 0.8299, 0.1653, 0.5962], ["C", 0.1676, 0.6684, 0.5837], ["C", 0.3352, 0.0033, 0.5805], ["C", 0.1673, 0.1691, 0.5814], ["C", 0.3375, 0.5036, 0.5824], ["C", 0.4999, 0.8355, 0.5827], ["C", 0.5016, 0.3346, 0.5806], ["C", 0.6698, 0.6697, 0.5804], ["C", 0.833, 0.0015, 0.5809], ["C", 0.666, 0.1673, 0.5813], ["C", 0.8338, 0.5006, 0.5822], ["C", 0.0008, 0.836, 0.5803], ["C", 0.9983, 0.3342, 0.5825], ["Si", 0.1668, 0.6662, 0.5415], ["Si", 0.334, 0.0005, 0.5399], ["Si", 0.1668, 0.1674, 0.5402], ["Si", 0.334, 0.5011, 0.5411], ["Si", 0.4993, 0.8333, 0.5409], ["Si", 0.5002, 0.3336, 0.54], ["Si", 0.6669, 0.667, 0.5399], ["Si", 0.8332, 0.0004, 0.5401], ["Si", 0.6666, 0.1667, 0.5404], ["Si", 0.8336, 0.4997, 0.5407], ["Si", 1.0, 0.8336, 0.5397], ["Si", 0.9995, 0.3338, 0.5411], ["C", 0.1667, 0.5, 0.5267], ["C", 0.3333, 0.8333, 0.5267], ["C", 0.1667, 1.0, 0.5267], ["C", 0.3333, 0.3333, 0.5267], ["C", 0.5, 0.6667, 0.5267], ["C", 0.5, 0.1667, 0.5267], ["C", 0.6667, 0.5, 0.5267], ["C", 0.8333, 0.8333, 0.5267], ["C", 0.6667, 1.0, 0.5267], ["C", 0.8333, 0.3333, 0.5267], ["C", 0.0, 0.6667, 0.5267], ["C", 0.0, 0.1667, 0.5267], ["Si", 0.1667, 0.5, 0.4856], ["Si", 0.3333, 0.8333, 0.4856], ["Si", 0.1667, 1.0, 0.4856], ["Si", 0.3333, 0.3333, 0.4856], ["Si", 0.5, 0.6667, 0.4856], ["Si", 0.5, 0.1667, 0.4856], ["Si", 0.6667, 0.5, 0.4856], ["Si", 0.8333, 0.8333, 0.4856], ["Si", 0.6667, 1.0, 0.4856], ["Si", 0.8333, 0.3333, 0.4856], ["Si", 0.0, 0.6667, 0.4856], ["Si", 0.0, 0.1667, 0.4856], ["C", 0.1667, 0.6667, 0.4719], ["C", 0.3333, 0.0, 0.4719], ["C", 0.1667, 0.1667, 0.4719], ["C", 0.3333, 0.5, 0.4719], ["C", 0.5, 0.8333, 0.4719], ["C", 0.5, 0.3333, 0.4719], ["C", 0.6667, 0.6667, 0.4719], ["C", 0.8333, 0.0, 0.4719], ["C", 0.6667, 0.1667, 0.4719], ["C", 0.8333, 0.5, 0.4719], ["C", 0.0, 0.8333, 0.4719], ["C", 0.0, 0.3333, 0.4719], ["Si", 0.1667, 0.6667, 0.4309], ["Si", 0.3333, 0.0, 0.4309], ["Si", 0.1667, 0.1667, 0.4309], ["Si", 0.3333, 0.5, 0.4309], ["Si", 0.5, 0.8333, 0.4309], ["Si", 0.5, 0.3333, 0.4309], ["Si", 0.6667, 0.6667, 0.4309], ["Si", 0.8333, 0.0, 0.4309], ["Si", 0.6667, 0.1667, 0.4309], ["Si", 0.8333, 0.5, 0.4309], ["Si", 0.0, 0.8333, 0.4309], ["Si", 0.0, 0.3333, 0.4309], ["C", 1.0, 0.5, 0.4174], ["C", 0.1667, 0.8333, 0.4174], ["C", 0.0, 0.0, 0.4174], ["C", 0.1667, 0.3333, 0.4174], ["C", 0.3333, 0.6667, 0.4174], ["C", 0.3333, 0.1667, 0.4174], ["C", 0.5, 0.5, 0.4174], ["C", 0.6667, 0.8333, 0.4174], ["C", 0.5, 1.0, 0.4174], ["C", 0.6667, 0.3333, 0.4174], ["C", 0.8333, 0.6667, 0.4174], ["C", 0.8333, 0.1667, 0.4174], ["Si", 1.0, 0.5, 0.3763], ["Si", 0.1667, 0.8333, 0.3763], ["Si", 0.0, 0.0, 0.3763], ["Si", 0.1667, 0.3333, 0.3763], ["Si", 0.3333, 0.6667, 0.3763], ["Si", 0.3333, 0.1667, 0.3763], ["Si", 0.5, 0.5, 0.3763], ["Si", 0.6667, 0.8333, 0.3763], ["Si", 0.5, 1.0, 0.3763], ["Si", 0.6667, 0.3333, 0.3763], ["Si", 0.8333, 0.6667, 0.3763], ["Si", 0.8333, 0.1667, 0.3763], ["C", 0.1667, 0.6667, 0.3626], ["C", 0.3333, 0.0, 0.3626], ["C", 0.1667, 0.1667, 0.3626], ["C", 0.3333, 0.5, 0.3626], ["C", 0.5, 0.8333, 0.3626], ["C", 0.5, 0.3333, 0.3626], ["C", 0.6667, 0.6667, 0.3626], ["C", 0.8333, 0.0, 0.3626], ["C", 0.6667, 0.1667, 0.3626], ["C", 0.8333, 0.5, 0.3626], ["C", 0.0, 0.8333, 0.3626], ["C", 0.0, 0.3333, 0.3626], ["H", 0.1667, 0.6667, 0.3394], ["H", 0.3333, 0.0, 0.3394], ["H", 0.1667, 0.1667, 0.3394], ["H", 0.3333, 0.5, 0.3394], ["H", 0.5, 0.8333, 0.3394], ["H", 0.5, 0.3333, 0.3394], ["H", 0.6667, 0.6667, 0.3394], ["H", 0.8333, 0.0, 0.3394], ["H", 0.6667, 0.1667, 0.3394], ["H", 0.8333, 0.5, 0.3394], ["H", 0.0, 0.8333, 0.3394], ["H", 0.0, 0.3333, 0.3394], ["Si", 0.9931, 0.4973, 0.9984], ["Si", 0.167, 0.8322, 0.0008], ["Si", 0.0014, 0.0043, 0.0005], ["Si", 0.1634, 0.3345, 0.9997], ["Si", 0.3426, 0.6763, 0.9991], ["Si", 0.333, 0.1645, 0.9993], ["Si", 0.4972, 0.4979, 0.9986], ["Si", 0.6675, 0.8337, 0.0004], ["Si", 0.5014, 0.0013, 0.0005], ["Si", 0.6627, 0.3342, 0.001], ["Si", 0.8325, 0.6681, 0.0004], ["Si", 0.8315, 0.1696, 0.0002], ["C", 0.1653, 0.6636, 0.0124], ["C", 0.3338, 0.0003, 0.0138], ["C", 0.1686, 0.169, 0.0131], ["C", 0.3327, 0.5017, 0.0124], ["C", 0.505, 0.8383, 0.0147], ["C", 0.4962, 0.332, 0.0137], ["C", 0.6638, 0.6653, 0.0133], ["C", 0.8338, 0.0028, 0.0135], ["C", 0.6665, 0.1693, 0.014], ["C", 0.831, 0.5008, 0.0136], ["C", 0.0002, 0.8359, 0.0137], ["C", 0.9976, 0.3343, 0.0137], ["Si", 0.1662, 0.6654, 0.054], ["Si", 0.3336, 0.0003, 0.0547], ["Si", 0.1674, 0.1672, 0.0544], ["Si", 0.3333, 0.5004, 0.0539], ["Si", 0.5008, 0.834, 0.055], ["Si", 0.499, 0.333, 0.0546], ["Si", 0.6656, 0.666, 0.0544], ["Si", 0.8333, 0.0006, 0.0547], ["Si", 0.6668, 0.167, 0.0548], ["Si", 0.8332, 0.5002, 0.0546], ["Si", 0.0, 0.8339, 0.0546], ["Si", 0.9996, 0.3338, 0.0545], ["C", 0.1667, 0.5, 0.0682], ["C", 0.3333, 0.8333, 0.0682], ["C", 0.1667, 1.0, 0.0682], ["C", 0.3333, 0.3333, 0.0682], ["C", 0.5, 0.6667, 0.0682], ["C", 0.5, 0.1667, 0.0682], ["C", 0.6667, 0.5, 0.0682], ["C", 0.8333, 0.8333, 0.0682], ["C", 0.6667, 1.0, 0.0682], ["C", 0.8333, 0.3333, 0.0682], ["C", 0.0, 0.6667, 0.0682], ["C", 0.0, 0.1667, 0.0682], ["Si", 0.1667, 0.5, 0.1093], ["Si", 0.3333, 0.8333, 0.1093], ["Si", 0.1667, 1.0, 0.1093], ["Si", 0.3333, 0.3333, 0.1093], ["Si", 0.5, 0.6667, 0.1093], ["Si", 0.5, 0.1667, 0.1093], ["Si", 0.6667, 0.5, 0.1093], ["Si", 0.8333, 0.8333, 0.1093], ["Si", 0.6667, 1.0, 0.1093], ["Si", 0.8333, 0.3333, 0.1093], ["Si", 0.0, 0.6667, 0.1093], ["Si", 0.0, 0.1667, 0.1093], ["C", 0.1667, 0.6667, 0.123], ["C", 0.3333, 0.0, 0.123], ["C", 0.1667, 0.1667, 0.123], ["C", 0.3333, 0.5, 0.123], ["C", 0.5, 0.8333, 0.123], ["C", 0.5, 0.3333, 0.123], ["C", 0.6667, 0.6667, 0.123], ["C", 0.8333, 0.0, 0.123], ["C", 0.6667, 0.1667, 0.123], ["C", 0.8333, 0.5, 0.123], ["C", 0.0, 0.8333, 0.123], ["C", 0.0, 0.3333, 0.123], ["Si", 0.1667, 0.6667, 0.164], ["Si", 0.3333, 0.0, 0.164], ["Si", 0.1667, 0.1667, 0.164], ["Si", 0.3333, 0.5, 0.164], ["Si", 0.5, 0.8333, 0.164], ["Si", 0.5, 0.3333, 0.164], ["Si", 0.6667, 0.6667, 0.164], ["Si", 0.8333, 0.0, 0.164], ["Si", 0.6667, 0.1667, 0.164], ["Si", 0.8333, 0.5, 0.164], ["Si", 0.0, 0.8333, 0.164], ["Si", 0.0, 0.3333, 0.164], ["C", 1.0, 0.5, 0.1775], ["C", 0.1667, 0.8333, 0.1775], ["C", 0.0, 0.0, 0.1775], ["C", 0.1667, 0.3333, 0.1775], ["C", 0.3333, 0.6667, 0.1775], ["C", 0.3333, 0.1667, 0.1775], ["C", 0.5, 0.5, 0.1775], ["C", 0.6667, 0.8333, 0.1775], ["C", 0.5, 1.0, 0.1775], ["C", 0.6667, 0.3333, 0.1775], ["C", 0.8333, 0.6667, 0.1775], ["C", 0.8333, 0.1667, 0.1775], ["Si", 1.0, 0.5, 0.2186], ["Si", 0.1667, 0.8333, 0.2186], ["Si", 0.0, 0.0, 0.2186], ["Si", 0.1667, 0.3333, 0.2186], ["Si", 0.3333, 0.6667, 0.2186], ["Si", 0.3333, 0.1667, 0.2186], ["Si", 0.5, 0.5, 0.2186], ["Si", 0.6667, 0.8333, 0.2186], ["Si", 0.5, 1.0, 0.2186], ["Si", 0.6667, 0.3333, 0.2186], ["Si", 0.8333, 0.6667, 0.2186], ["Si", 0.8333, 0.1667, 0.2186], ["C", 0.1667, 0.6667, 0.2323], ["C", 0.3333, 0.0, 0.2323], ["C", 0.1667, 0.1667, 0.2323], ["C", 0.3333, 0.5, 0.2323], ["C", 0.5, 0.8333, 0.2323], ["C", 0.5, 0.3333, 0.2323], ["C", 0.6667, 0.6667, 0.2323], ["C", 0.8333, 0.0, 0.2323], ["C", 0.6667, 0.1667, 0.2323], ["C", 0.8333, 0.5, 0.2323], ["C", 0.0, 0.8333, 0.2323], ["C", 0.0, 0.3333, 0.2323], ["H", 0.1667, 0.6667, 0.2556], ["H", 0.3333, 0.0, 0.2556], ["H", 0.1667, 0.1667, 0.2556], ["H", 0.3333, 0.5, 0.2556], ["H", 0.5, 0.8333, 0.2556], ["H", 0.5, 0.3333, 0.2556], ["H", 0.6667, 0.6667, 0.2556], ["H", 0.8333, 0.0, 0.2556], ["H", 0.6667, 0.1667, 0.2556], ["H", 0.8333, 0.5, 0.2556], ["H", 0.0, 0.8333, 0.2556], ["H", 0.0, 0.3333, 0.2556], ["O", 0.9695, 0.7495, 0.7406], ["O", 0.2753, 0.5183, 0.8816], ["Hf", 0.5076, 0.5759, 0.8182], ["Hf", 0.164, 0.0222, 0.6569], ["O", 0.653, 0.1829, 0.6874], ["Hf", 0.3061, 0.2325, 0.7141], ["O", 0.142, 0.3234, 0.9644], ["O", 0.6609, 0.3518, 0.9101], ["O", 0.1437, 0.663, 0.893], ["O", 0.3815, 0.91, 0.9117], ["O", 0.6441, 0.5746, 0.7885], ["Sr", 0.17, 0.7002, 0.6614], ["O", 0.8081, 0.3107, 0.7461], ["O", 0.8127, 0.1478, 0.6311], ["Sr", 0.9375, 0.1675, 0.7623], ["O", 0.8271, 0.1761, 0.9637], ["O", 0.4945, 0.0161, 0.6315], ["O", 0.0898, 0.5826, 0.7693], ["O", 0.6769, 0.8318, 0.6299], ["O", 0.0118, 0.8466, 0.6787], ["Sr", 0.9489, 0.7425, 0.8712], ["Hf", 0.797, 0.3196, 0.9352], ["O", 0.3773, 0.1525, 0.9077], ["Hf", 0.6277, 0.273, 0.7236], ["Hf", 0.8616, 0.8313, 0.9372], ["O", 0.0525, 0.8887, 0.916], ["O", 0.0664, 0.2973, 0.8538], ["O", 0.4931, 0.4779, 0.9633], ["Hf", 0.5702, 0.6259, 0.8842], ["O", 0.0717, 0.08, 0.7941], ["Hf", 0.5897, 0.9243, 0.9353], ["O", 0.3376, 0.1573, 0.9626], ["O", 0.1138, 0.0603, 0.73], ["O", 0.844, 0.8944, 0.8357], ["O", 0.6545, 0.3222, 0.6306], ["Hf", 0.8254, 0.8241, 0.655], ["Sr", 0.5857, 0.6069, 0.7381], ["O", 0.3216, 0.0211, 0.6827], ["O", 0.6809, 0.84, 0.9645], ["O", 0.1658, 0.1116, 0.8532], ["Sr", 0.9897, 0.2658, 0.6653], ["O", 0.5061, 0.7568, 0.9067], ["Hf", 0.5204, 0.1233, 0.8845], ["Hf", 0.9178, 0.8924, 0.7167], ["O", 0.7958, 0.8931, 0.7488], ["O", 0.908, 0.5061, 0.8533], ["Hf", 0.5, 0.1785, 0.6574], ["O", 0.3439, 0.4226, 0.7226], ["Hf", 0.2496, 0.9678, 0.9326], ["Sr", 0.7128, 0.415, 0.8234], ["Sr", 0.3184, 0.1298, 0.8141], ["O", 0.668, 0.1168, 0.9128], ["Sr", 0.3688, 0.4717, 0.6618], ["Hf", 0.9965, 0.1737, 0.9348], ["Hf", 0.9878, 0.0996, 0.8305], ["O", 0.5361, 0.219, 0.8474], ["Sr", 0.6217, 0.9406, 0.8222], ["O", 0.7297, 0.4855, 0.7246], ["Hf", 0.9378, 0.5389, 0.7377], ["O", 0.8684, 0.9995, 0.6844], ["O", 0.4491, 0.4272, 0.8997], ["O", 0.3392, 0.1686, 0.6299], ["O", 0.9681, 0.3445, 0.9107], ["O", 0.0006, 0.0158, 0.9643], ["O", 0.8459, 0.1412, 0.809], ["O", 0.1693, 0.34, 0.6305], ["O", 0.8357, 0.6797, 0.9653], ["O", 0.5042, 0.7129, 0.8505], ["Hf", 0.2526, 0.3107, 0.872], ["O", 0.6522, 0.3298, 0.9651], ["O", 0.4311, 0.6859, 0.7918], ["O", 0.5098, 0.0048, 0.9652], ["O", 0.4327, 0.1777, 0.7427], ["O", 0.7277, 0.715, 0.6912], ["O", 0.3762, 0.7053, 0.9651], ["O", 0.7555, 0.6995, 0.9045], ["O", 0.4608, 0.947, 0.8578], ["O", 0.5358, 0.5055, 0.6296], ["O", 0.654, 0.582, 0.8489], ["O", 0.0139, 0.5358, 0.7003], ["Hf", 0.3517, 0.7517, 0.8768], ["Sr", 0.237, 0.9175, 0.7402], ["O", 0.9899, 0.4987, 0.6338], ["O", 0.8197, 0.9877, 0.9209], ["O", 0.3651, 0.3821, 0.8303], ["Sr", 0.7924, 0.5062, 0.6668], ["Hf", 0.4931, 0.3348, 0.9346], ["Hf", 0.2493, 0.6932, 0.7976], ["O", 0.844, 0.6818, 0.6295], ["O", 0.2068, 0.646, 0.8388], ["O", 0.1549, 0.2232, 0.9094], ["O", 0.2936, 0.8906, 0.7904], ["Hf", 0.0567, 0.4731, 0.8693], ["O", 0.9958, 0.9971, 0.6297], ["O", 0.3435, 0.6702, 0.6341], ["O", 0.1739, 0.8373, 0.9658], ["Sr", 0.206, 0.5427, 0.9345], ["Sr", 0.884, 0.8107, 0.7887], ["Sr", 0.6344, 0.968, 0.6652], ["O", 0.1944, 0.2039, 0.6775], ["O", 0.9665, 0.4769, 0.9629], ["O", 0.1708, 0.8684, 0.6292], ["O", 0.503, 0.3179, 0.6893]]}, "structure_after_r2scan": {"lattice_angstrom": [[9.228, 5.328, 0.0], [-9.228, 5.328, 0.0], [0.0, 0.0, 46.064]], "sites_fractional": [["Si", 0.9965, 0.4968, 0.5976], ["Si", 0.1675, 0.8383, 0.5939], ["Si", 0.9985, 0.9997, 0.5932], ["Si", 0.167, 0.3359, 0.5959], ["Si", 0.3367, 0.6664, 0.5981], ["Si", 0.3348, 0.1683, 0.5932], ["Si", 0.5065, 0.5008, 0.5954], ["Si", 0.6676, 0.8316, 0.5935], ["Si", 0.4992, 0.0017, 0.5949], ["Si", 0.665, 0.3315, 0.5944], ["Si", 0.8344, 0.6667, 0.5933], ["Si", 0.8292, 0.1627, 0.5961], ["C", 0.1671, 0.6666, 0.5838], ["C", 0.3346, 0.0016, 0.5804], ["C", 0.1667, 0.1675, 0.5817], ["C", 0.3364, 0.5015, 0.5825], ["C", 0.5, 0.8339, 0.5826], ["C", 0.5005, 0.3328, 0.5807], ["C", 0.6686, 0.6672, 0.5803], ["C", 0.8328, 0.9996, 0.5808], ["C", 0.6659, 0.166, 0.5813], ["C", 0.8326, 0.4985, 0.5819], ["C", 0.0001, 0.8339, 0.5803], ["C", 0.9978, 0.3321, 0.5825], ["Si", 0.1667, 0.6659, 0.5414], ["Si", 0.3339, 0.0004, 0.5399], ["Si", 0.1666, 0.1671, 0.5403], ["Si", 0.3339, 0.5007, 0.5411], ["Si", 0.4995, 0.833, 0.5408], ["Si", 0.5, 0.3332, 0.54], ["Si", 0.6667, 0.6666, 0.5399], ["Si", 0.8333, 0.0001, 0.5401], ["Si", 0.6666, 0.1665, 0.5404], ["Si", 0.8333, 0.4993, 0.5405], ["Si", 0.9998, 0.8333, 0.5397], ["Si", 0.9993, 0.3332, 0.5411], ["C", 0.1667, 0.5, 0.5267], ["C", 0.3333, 0.8333, 0.5267], ["C", 0.1667, 1.0, 0.5267], ["C", 0.3333, 0.3333, 0.5267], ["C", 0.5, 0.6667, 0.5267], ["C", 0.5, 0.1667, 0.5267], ["C", 0.6667, 0.5, 0.5267], ["C", 0.8333, 0.8333, 0.5267], ["C", 0.6667, 1.0, 0.5267], ["C", 0.8333, 0.3333, 0.5267], ["C", 0.0, 0.6667, 0.5267], ["C", 0.0, 0.1667, 0.5267], ["Si", 0.1667, 0.5, 0.4856], ["Si", 0.3333, 0.8333, 0.4856], ["Si", 0.1667, 1.0, 0.4856], ["Si", 0.3333, 0.3333, 0.4856], ["Si", 0.5, 0.6667, 0.4856], ["Si", 0.5, 0.1667, 0.4856], ["Si", 0.6667, 0.5, 0.4856], ["Si", 0.8333, 0.8333, 0.4856], ["Si", 0.6667, 1.0, 0.4856], ["Si", 0.8333, 0.3333, 0.4856], ["Si", 0.0, 0.6667, 0.4856], ["Si", 0.0, 0.1667, 0.4856], ["C", 0.1667, 0.6667, 0.4719], ["C", 0.3333, 0.0, 0.4719], ["C", 0.1667, 0.1667, 0.4719], ["C", 0.3333, 0.5, 0.4719], ["C", 0.5, 0.8333, 0.4719], ["C", 0.5, 0.3333, 0.4719], ["C", 0.6667, 0.6667, 0.4719], ["C", 0.8333, 0.0, 0.4719], ["C", 0.6667, 0.1667, 0.4719], ["C", 0.8333, 0.5, 0.4719], ["C", 0.0, 0.8333, 0.4719], ["C", 0.0, 0.3333, 0.4719], ["Si", 0.1667, 0.6667, 0.4309], ["Si", 0.3333, 0.0, 0.4309], ["Si", 0.1667, 0.1667, 0.4309], ["Si", 0.3333, 0.5, 0.4309], ["Si", 0.5, 0.8333, 0.4309], ["Si", 0.5, 0.3333, 0.4309], ["Si", 0.6667, 0.6667, 0.4309], ["Si", 0.8333, 0.0, 0.4309], ["Si", 0.6667, 0.1667, 0.4309], ["Si", 0.8333, 0.5, 0.4309], ["Si", 0.0, 0.8333, 0.4309], ["Si", 0.0, 0.3333, 0.4309], ["C", 1.0, 0.5, 0.4174], ["C", 0.1667, 0.8333, 0.4174], ["C", 0.0, 0.0, 0.4174], ["C", 0.1667, 0.3333, 0.4174], ["C", 0.3333, 0.6667, 0.4174], ["C", 0.3333, 0.1667, 0.4174], ["C", 0.5, 0.5, 0.4174], ["C", 0.6667, 0.8333, 0.4174], ["C", 0.5, 1.0, 0.4174], ["C", 0.6667, 0.3333, 0.4174], ["C", 0.8333, 0.6667, 0.4174], ["C", 0.8333, 0.1667, 0.4174], ["Si", 1.0, 0.5, 0.3763], ["Si", 0.1667, 0.8333, 0.3763], ["Si", 0.0, 0.0, 0.3763], ["Si", 0.1667, 0.3333, 0.3763], ["Si", 0.3333, 0.6667, 0.3763], ["Si", 0.3333, 0.1667, 0.3763], ["Si", 0.5, 0.5, 0.3763], ["Si", 0.6667, 0.8333, 0.3763], ["Si", 0.5, 1.0, 0.3763], ["Si", 0.6667, 0.3333, 0.3763], ["Si", 0.8333, 0.6667, 0.3763], ["Si", 0.8333, 0.1667, 0.3763], ["C", 0.1667, 0.6667, 0.3626], ["C", 0.3333, 0.0, 0.3626], ["C", 0.1667, 0.1667, 0.3626], ["C", 0.3333, 0.5, 0.3626], ["C", 0.5, 0.8333, 0.3626], ["C", 0.5, 0.3333, 0.3626], ["C", 0.6667, 0.6667, 0.3626], ["C", 0.8333, 0.0, 0.3626], ["C", 0.6667, 0.1667, 0.3626], ["C", 0.8333, 0.5, 0.3626], ["C", 0.0, 0.8333, 0.3626], ["C", 0.0, 0.3333, 0.3626], ["H", 0.1667, 0.6667, 0.3394], ["H", 0.3333, 0.0, 0.3394], ["H", 0.1667, 0.1667, 0.3394], ["H", 0.3333, 0.5, 0.3394], ["H", 0.5, 0.8333, 0.3394], ["H", 0.5, 0.3333, 0.3394], ["H", 0.6667, 0.6667, 0.3394], ["H", 0.8333, 0.0, 0.3394], ["H", 0.6667, 0.1667, 0.3394], ["H", 0.8333, 0.5, 0.3394], ["H", 0.0, 0.8333, 0.3394], ["H", 0.0, 0.3333, 0.3394], ["Si", 0.9923, 0.4947, 0.9982], ["Si", 0.1664, 0.8311, 0.0007], ["Si", 0.0007, 0.0013, 0.0006], ["Si", 0.1624, 0.3316, 0.9996], ["Si", 0.3431, 0.6762, 0.9987], ["Si", 0.3326, 0.163, 0.9994], ["Si", 0.4973, 0.4961, 0.9985], ["Si", 0.6671, 0.8313, 0.0008], ["Si", 0.5008, 0.0004, 0.0008], ["Si", 0.6629, 0.3325, 0.0012], ["Si", 0.8321, 0.6661, 0.0005], ["Si", 0.8309, 0.1668, 0.0005], ["C", 0.1654, 0.6625, 0.0119], ["C", 0.333, 0.9989, 0.0138], ["C", 0.168, 0.1671, 0.013], ["C", 0.3324, 0.5007, 0.0118], ["C", 0.5045, 0.8368, 0.0147], ["C", 0.4964, 0.3307, 0.0135], ["C", 0.6636, 0.6632, 0.0134], ["C", 0.8335, 0.0005, 0.0135], ["C", 0.6663, 0.1678, 0.014], ["C", 0.8311, 0.4993, 0.0135], ["C", 0.9999, 0.8338, 0.0137], ["C", 0.9974, 0.3324, 0.0136], ["Si", 0.1661, 0.665, 0.0538], ["Si", 0.3334, 0.0001, 0.0547], ["Si", 0.1672, 0.1667, 0.0544], ["Si", 0.3331, 0.5003, 0.0538], ["Si", 0.5007, 0.8338, 0.055], ["Si", 0.499, 0.3327, 0.0546], ["Si", 0.6654, 0.6655, 0.0544], ["Si", 0.8333, 0.0002, 0.0547], ["Si", 0.6668, 0.1668, 0.0549], ["Si", 0.8332, 0.4998, 0.0546], ["Si", 1.0, 0.8336, 0.0547], ["Si", 0.9995, 0.3335, 0.0545], ["C", 0.1667, 0.5, 0.0682], ["C", 0.3333, 0.8333, 0.0682], ["C", 0.1667, 1.0, 0.0682], ["C", 0.3333, 0.3333, 0.0682], ["C", 0.5, 0.6667, 0.0682], ["C", 0.5, 0.1667, 0.0682], ["C", 0.6667, 0.5, 0.0682], ["C", 0.8333, 0.8333, 0.0682], ["C", 0.6667, 1.0, 0.0682], ["C", 0.8333, 0.3333, 0.0682], ["C", 0.0, 0.6667, 0.0682], ["C", 0.0, 0.1667, 0.0682], ["Si", 0.1667, 0.5, 0.1093], ["Si", 0.3333, 0.8333, 0.1093], ["Si", 0.1667, 1.0, 0.1093], ["Si", 0.3333, 0.3333, 0.1093], ["Si", 0.5, 0.6667, 0.1093], ["Si", 0.5, 0.1667, 0.1093], ["Si", 0.6667, 0.5, 0.1093], ["Si", 0.8333, 0.8333, 0.1093], ["Si", 0.6667, 1.0, 0.1093], ["Si", 0.8333, 0.3333, 0.1093], ["Si", 0.0, 0.6667, 0.1093], ["Si", 0.0, 0.1667, 0.1093], ["C", 0.1667, 0.6667, 0.123], ["C", 0.3333, 0.0, 0.123], ["C", 0.1667, 0.1667, 0.123], ["C", 0.3333, 0.5, 0.123], ["C", 0.5, 0.8333, 0.123], ["C", 0.5, 0.3333, 0.123], ["C", 0.6667, 0.6667, 0.123], ["C", 0.8333, 0.0, 0.123], ["C", 0.6667, 0.1667, 0.123], ["C", 0.8333, 0.5, 0.123], ["C", 0.0, 0.8333, 0.123], ["C", 0.0, 0.3333, 0.123], ["Si", 0.1667, 0.6667, 0.164], ["Si", 0.3333, 0.0, 0.164], ["Si", 0.1667, 0.1667, 0.164], ["Si", 0.3333, 0.5, 0.164], ["Si", 0.5, 0.8333, 0.164], ["Si", 0.5, 0.3333, 0.164], ["Si", 0.6667, 0.6667, 0.164], ["Si", 0.8333, 0.0, 0.164], ["Si", 0.6667, 0.1667, 0.164], ["Si", 0.8333, 0.5, 0.164], ["Si", 0.0, 0.8333, 0.164], ["Si", 0.0, 0.3333, 0.164], ["C", 1.0, 0.5, 0.1775], ["C", 0.1667, 0.8333, 0.1775], ["C", 0.0, 0.0, 0.1775], ["C", 0.1667, 0.3333, 0.1775], ["C", 0.3333, 0.6667, 0.1775], ["C", 0.3333, 0.1667, 0.1775], ["C", 0.5, 0.5, 0.1775], ["C", 0.6667, 0.8333, 0.1775], ["C", 0.5, 1.0, 0.1775], ["C", 0.6667, 0.3333, 0.1775], ["C", 0.8333, 0.6667, 0.1775], ["C", 0.8333, 0.1667, 0.1775], ["Si", 1.0, 0.5, 0.2186], ["Si", 0.1667, 0.8333, 0.2186], ["Si", 0.0, 0.0, 0.2186], ["Si", 0.1667, 0.3333, 0.2186], ["Si", 0.3333, 0.6667, 0.2186], ["Si", 0.3333, 0.1667, 0.2186], ["Si", 0.5, 0.5, 0.2186], ["Si", 0.6667, 0.8333, 0.2186], ["Si", 0.5, 1.0, 0.2186], ["Si", 0.6667, 0.3333, 0.2186], ["Si", 0.8333, 0.6667, 0.2186], ["Si", 0.8333, 0.1667, 0.2186], ["C", 0.1667, 0.6667, 0.2323], ["C", 0.3333, 0.0, 0.2323], ["C", 0.1667, 0.1667, 0.2323], ["C", 0.3333, 0.5, 0.2323], ["C", 0.5, 0.8333, 0.2323], ["C", 0.5, 0.3333, 0.2323], ["C", 0.6667, 0.6667, 0.2323], ["C", 0.8333, 0.0, 0.2323], ["C", 0.6667, 0.1667, 0.2323], ["C", 0.8333, 0.5, 0.2323], ["C", 0.0, 0.8333, 0.2323], ["C", 0.0, 0.3333, 0.2323], ["H", 0.1667, 0.6667, 0.2556], ["H", 0.3333, 0.0, 0.2556], ["H", 0.1667, 0.1667, 0.2556], ["H", 0.3333, 0.5, 0.2556], ["H", 0.5, 0.8333, 0.2556], ["H", 0.5, 0.3333, 0.2556], ["H", 0.6667, 0.6667, 0.2556], ["H", 0.8333, 0.0, 0.2556], ["H", 0.6667, 0.1667, 0.2556], ["H", 0.8333, 0.5, 0.2556], ["H", 0.0, 0.8333, 0.2556], ["H", 0.0, 0.3333, 0.2556], ["O", 0.9723, 0.7354, 0.7393], ["O", 0.2738, 0.5026, 0.8805], ["Hf", 0.5068, 0.5675, 0.8186], ["Hf", 0.1635, 0.0166, 0.6565], ["O", 0.6528, 0.1736, 0.6869], ["Hf", 0.3074, 0.2232, 0.7137], ["O", 0.1402, 0.3175, 0.9643], ["O", 0.6611, 0.3428, 0.9099], ["O", 0.1335, 0.6382, 0.8927], ["O", 0.3691, 0.8992, 0.9123], ["O", 0.6449, 0.565, 0.7895], ["Sr", 0.1641, 0.6911, 0.6601], ["O", 0.8078, 0.2951, 0.7458], ["O", 0.8106, 0.142, 0.631], ["Sr", 0.9365, 0.1375, 0.7645], ["O", 0.8252, 0.1695, 0.9639], ["O", 0.4933, 0.0122, 0.6311], ["O", 0.0876, 0.5749, 0.7688], ["O", 0.6774, 0.8269, 0.6295], ["O", 0.0121, 0.8378, 0.6781], ["Sr", 0.9422, 0.71, 0.8739], ["Hf", 0.7941, 0.3096, 0.9357], ["O", 0.3773, 0.1496, 0.907], ["Hf", 0.6278, 0.2603, 0.7233], ["Hf", 0.8559, 0.8238, 0.9374], ["O", 0.0456, 0.8773, 0.9162], ["O", 0.0635, 0.2689, 0.8541], ["O", 0.4933, 0.4755, 0.963], ["Hf", 0.5644, 0.6194, 0.8846], ["O", 0.0815, 0.062, 0.7953], ["Hf", 0.5739, 0.9068, 0.9369], ["O", 0.3374, 0.1561, 0.9625], ["O", 0.1129, 0.0488, 0.7301], ["O", 0.9034, 0.8553, 0.8386], ["O", 0.6524, 0.3196, 0.6304], ["Hf", 0.8238, 0.8172, 0.6546], ["Sr", 0.5882, 0.5948, 0.7389], ["O", 0.321, 0.0181, 0.683], ["O", 0.6771, 0.8336, 0.9648], ["O", 0.1864, 0.1026, 0.854], ["Sr", 0.9848, 0.2596, 0.6656], ["O", 0.4943, 0.7457, 0.9064], ["Hf", 0.5132, 0.1061, 0.8852], ["Hf", 0.9179, 0.879, 0.716], ["O", 0.7969, 0.8747, 0.7487], ["O", 0.9069, 0.4781, 0.8521], ["Hf", 0.5005, 0.1738, 0.6567], ["O", 0.3464, 0.4135, 0.7229], ["Hf", 0.2429, 0.9663, 0.9326], ["Sr", 0.708, 0.41, 0.8245], ["Sr", 0.3262, 0.1138, 0.8147], ["O", 0.6568, 0.1004, 0.9132], ["Sr", 0.3672, 0.4705, 0.662], ["Hf", 0.9931, 0.1639, 0.9352], ["Hf", 0.9945, 0.0631, 0.8329], ["O", 0.5569, 0.1914, 0.8454], ["Sr", 0.5809, 0.9468, 0.8196], ["O", 0.7313, 0.4734, 0.7248], ["Hf", 0.9377, 0.5223, 0.7368], ["O", 0.8658, 0.9888, 0.6847], ["O", 0.4487, 0.4205, 0.9002], ["O", 0.3384, 0.1649, 0.63], ["O", 0.9641, 0.3295, 0.9107], ["O", 0.9993, 0.0087, 0.9643], ["O", 0.8319, 0.0717, 0.8107], ["O", 0.1675, 0.3387, 0.6309], ["O", 0.8349, 0.675, 0.9654], ["O", 0.5072, 0.7149, 0.8494], ["Hf", 0.2557, 0.2951, 0.8731], ["O", 0.6528, 0.3262, 0.9651], ["O", 0.4232, 0.661, 0.7899], ["O", 0.5083, 0.0038, 0.9655], ["O", 0.4343, 0.1662, 0.7428], ["O", 0.7277, 0.703, 0.6906], ["O", 0.3781, 0.7084, 0.9643], ["O", 0.7446, 0.6878, 0.9056], ["O", 0.4215, 0.9264, 0.8578], ["O", 0.5325, 0.5028, 0.6298], ["O", 0.6465, 0.5701, 0.85], ["O", 0.013, 0.5187, 0.6994], ["Hf", 0.3388, 0.7349, 0.8767], ["Sr", 0.2371, 0.9084, 0.7411], ["O", 0.9852, 0.4934, 0.6332], ["O", 0.8165, 0.9803, 0.9209], ["O", 0.3707, 0.3708, 0.8303], ["Sr", 0.7899, 0.5007, 0.6666], ["Hf", 0.4953, 0.3306, 0.9353], ["Hf", 0.2475, 0.6733, 0.7971], ["O", 0.8433, 0.6764, 0.6292], ["O", 0.2019, 0.6239, 0.8379], ["O", 0.1509, 0.2067, 0.9097], ["O", 0.3176, 0.8788, 0.7901], ["Hf", 0.0524, 0.4449, 0.8693], ["O", 0.9948, 0.9924, 0.6298], ["O", 0.3449, 0.6693, 0.634], ["O", 0.1729, 0.8366, 0.9656], ["Sr", 0.2023, 0.5346, 0.9353], ["Sr", 0.888, 0.7907, 0.7886], ["Sr", 0.6301, 0.9588, 0.6641], ["O", 0.1946, 0.1988, 0.6778], ["O", 0.9656, 0.4706, 0.9626], ["O", 0.1708, 0.8656, 0.6289], ["O", 0.5058, 0.3104, 0.6897]]}, "definitions": "The barrier for holes is the channel's valence edge less the insulator's, and that for electrons is the insulator's conduction edge less the channel's. By our own rule, the glass's valence edge passes over one filled level for every 20 anions, which in oxides usually puts it 0.2 to 0.7 eV under the highest, and with nitrogen can put it further. Its conduction edge passes over up to as many empty levels that are spread over fewer than ten atoms.", "run_times": ["r²SCAN and HSE06 on the channel's crystal (8 atoms): 8 s on 16 vCPUs (Intel Xeon).", "melt, quench and vibrations of the glass with PET-MAD, 6 runs (104 atoms): 1,737 to 2,028 s each on 4 vCPUs (AMD EPYC).", "r²SCAN relaxation of the glass in the DFT code, 6 runs (104 atoms): 332 to 779 s each on 16 vCPUs (Intel Xeon).", "levels of the glass in the DFT code, once with HSE06 and twice with dielectric-dependent PBE0, 6 runs (104 atoms): 710 to 1,059 s each on 16 vCPUs (Intel Xeon).", "melt and quench of the insulator on the channel with PET-MAD, 10 runs (271 atoms): 1,146 to 1,581 s each on 16 vCPUs (AMD EPYC).", "r²SCAN relaxation of the stack in the DFT code, 10 runs (367 atoms): 189 to 1,115 s each on 16 vCPUs (Intel Xeon)."]}